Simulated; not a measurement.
{"material": "AlN with Sc on 25% of the cation sites, stress-free", "series": ["AlN with n Sc on cation sites, in a cell of 48 formula units, stress-free: the number n changes", "AlN with 12 X on cation sites, in a cell of 48 formula units, stress-free: the element X changes", "AlN with 12 Sc on cation sites, in a cell of 48 formula units, stress-free: the dopants' arrangement changes"], "method": "Plane-wave PAW DFT in our DFT code, with static nuclei, in a neutral periodic cell of 48 formula units, Al36Sc12N48. Structures were searched with the learned potential PET-MAD, which also proposed the steps, and relaxed on r²SCAN+rVV10's forces at the k-point (¼, ¼, ¼). Values in r²SCAN, PBEsol and LDA are each relaxed again in that functional, on its own lattice, and HSE06's are single points on the r²SCAN+rVV10 structures. Energies, gaps and charges are taken on four k-points that include Γ, after a search for lower electronic states, which also tries spin in the main method, and in the others if the gap is narrow. A gap is between the last filled and the first empty level there, a defect's included. The smooth cutoff is centred at 570 eV, or 510 eV in HSE06. The cell's size and c/a are free, and it keeps its hexagonal shape. The cations are in one fixed quasi-random arrangement. Coordinations are Hoppe's effective ones, with their weighted bond lengths. The dopants' and vacancies' sites aren't searched again in the reversed state, so it can differ in energy. Uniform reversal is a climbing elastic band on which the columns of atoms along c are held in step. The atoms are otherwise free. A barrier is its top over the starting state. That top wasn't tested for a second unstable direction, so a lower way may lie beside it. The polarisation is half the charge that a reversal moves along c, by Berry phases. Those phases, and the images' and the reversed state's energies, are at (¼, ¼, ¼). The steepest slope is the field along c at which the band's own path would run downhill throughout. Nothing is relaxed in a field, so it only estimates the intrinsic coercive field. Real films switch by nuclei and moving walls, at lower fields. The free path holds no atoms, and its barrier depends on the cell's size. It was searched with PET-MAD, on which its way between the saddles rests. The other methods have only the saddle that is highest in the main one.", "known_errors": ["The checks against measurements give mean differences, for r²SCAN+rVV10 unless another method is named. Our marks were set beforehand. A value's is in brackets, and changes between compositions or stresses have to be within 50% of their size, with 80% going the right way.", "The polarisation, against the remanent one of AlScN, AlBN, AlYN, AlGdN, GaScN and ZnMgO films: 7% off on 15 values (mark 10%); the changes are 37% off; 6 of 6 go the right way. This met our marks.", "The steepest slope of a uniform reversal's energy against its polarisation, in stress-free cells, against alloy films' coercive fields: 4.0 times as large on 9 values (mark 50%). This missed our marks. In clamped AlScN it's 6 times. Films switch by nuclei and moving walls.", "That slope's relative changes, against those of coercive fields: the changes are 39% off; 12 of 14 go the right way. This met our marks.", "Barriers have no measured values. Other dopants weren't checked, nor the effects of vacancies.", "VASP's r²SCAN+rVV10 differs by 1% on 6 barriers (of 228 meV per formula unit on average).", "In undoped crystals, on 24 barriers (of 409 meV per formula unit on average), the differences from the RPA are 3% for r²SCAN+rVV10, 4% for r²SCAN, 8% for PBEsol, 4% for LDA and 2% for HSE06.", "The free path is searched twice, the second time harder, and the lower sound one is kept. ", "Our DFT code warns that the Berry phases' mesh is coarse, but 2×2×4 k-points changed 7 polarisations by 0.2% at most.", "Another quasi-random arrangement of the dopants changed 12 uniform barriers by 4% on average, and 19 meV per formula unit at most."], "starting_state": {"r²SCAN+rVV10": {"a_A": 3.22, "c_A": 4.997, "c_over_a": 1.552, "mean_u": 0.391, "least_and_most_buckling_of_a_column_A": [0.34, 0.62], "volume_per_cation_site_A3": 22.44, "by_element": {"Al": {"coordination": 4.0, "bond_A": 1.901, "bader_charge_e": 2.5}, "Sc": {"coordination": 4.0, "bond_A": 2.072, "bader_charge_e": 1.89}, "N": {"coordination": 3.8, "bond_A": 1.93, "bader_charge_e": -2.34}}}, "gap_eV": {"r²SCAN+rVV10": 3.93, "HSE06": 4.81}}, "uniform_reversal": {"by the layered hexagonal structure": {"motion": "Each buckled layer flattens, and buckles the other way.", "barrier_meV_per_formula_unit": {"r²SCAN+rVV10": 117.4, "r²SCAN": 126.8, "PBEsol": 85.4, "LDA": 79.8, "HSE06": 115.3}, "polarisation_uC_per_cm2": {"r²SCAN+rVV10": 116.9, "r²SCAN": 117.3, "PBEsol": 115.6, "LDA": 116.6}, "steepest_slope_as_a_field_there_and_back_MV_per_cm": {"r²SCAN+rVV10": [17.4, 16.7], "r²SCAN": [18.5, 17.8], "PBEsol": [13.5, 13.0], "LDA": [13.1, 12.6]}, "reversed_state's_energy_meV_per_formula_unit": {"r²SCAN+rVV10": 4.0, "r²SCAN": 4.0, "PBEsol": 3.4, "LDA": 3.6}, "r²SCAN+rVV10": {"anions'_mean_travel_against_the_cations_A": 1.09, "effective_charge_of_an_anion_over_that_travel_e": -3.0, "images": {"charge_switched_uC_per_cm2": [0.0, 7.7, 17.8, 32.6, 53.5, 81.8, 120.2, 152.1, 179.9, 200.8, 215.7, 226.1, 233.9], "energy_meV_per_formula_unit": [0.0, 8.4, 31.2, 66.4, 101.6, 116.8, 111.2, 117.0, 102.5, 68.6, 34.7, 12.2, 4.0], "largest_force_left_eV_per_A": 0.06}}, "top": {"r²SCAN+rVV10": {"a_A": 3.367, "c_A": 4.354, "c_over_a": 1.293, "mean_u": 0.5303, "least_and_most_buckling_of_a_column_A": [-0.15, -0.08], "volume_per_cation_site_A3": 21.38, "by_element": {"Al": {"coordination": 4.2, "bond_A": 1.943, "bader_charge_e": 2.51}, "Sc": {"coordination": 4.7, "bond_A": 2.101, "bader_charge_e": 1.88}, "N": {"coordination": 4.2, "bond_A": 1.974, "bader_charge_e": -2.35}}}, "gap_eV": {"r²SCAN+rVV10": 2.3, "HSE06": 3.15}}}}, "lowest_free_path_found": {"search": "PET-MAD relaxed 10 paths, towards 1 reversed state. The one that was kept, by its r²SCAN+rVV10 top, began as the route by the layered hexagonal structure, taken by single columns. It has 22 high summits in PET-MAD, of which r²SCAN+rVV10 refined 1.", "barrier_meV_per_formula_unit": {"r²SCAN+rVV10": 75.2, "r²SCAN": 73.2, "PBEsol": 71.4, "LDA": 73.4, "HSE06": 72.3}, "r²SCAN+rVV10": {"barrier_eV_per_cell": 3.61, "barrier_over_the_lowest_uniform_one": 0.64, "columns_at_the_top": {"under a fifth of the way": 10, "on their way": 1, "over four fifths of the way": 13}}, "top": {"r²SCAN+rVV10": {"a_A": 3.24, "c_A": 4.986, "c_over_a": 1.539, "mean_u": 0.5189, "least_and_most_buckling_of_a_column_A": [-0.6, 0.62], "volume_per_cation_site_A3": 22.67, "by_element": {"Al": {"coordination": 3.9, "bond_A": 1.896, "bader_charge_e": 2.5}, "Sc": {"coordination": 4.0, "bond_A": 2.078, "bader_charge_e": 1.89}, "N": {"coordination": 3.8, "bond_A": 1.926, "bader_charge_e": -2.35}}}, "gap_eV": {"r²SCAN+rVV10": 3.22, "HSE06": 4.09}}}, "changes": {"from": "AlN, stress-free", "the barrier to uniform reversal by the layered hexagonal structure, in meV per formula unit": {"r²SCAN+rVV10": -108.8, "r²SCAN": -108.0, "PBEsol": -109.1, "LDA": -114.3, "HSE06": -108.3, "methods_agree_on_the_sign": "yes"}, "the barrier on the lowest free path found, in meV per formula unit": {"r²SCAN+rVV10": -19.8, "r²SCAN": -18.2, "PBEsol": -21.1, "LDA": -22.6, "HSE06": -19.7, "methods_agree_on_the_sign": "yes"}, "the polarisation that reverses by the layered hexagonal structure, in μC/cm²": {"r²SCAN+rVV10": -18.1, "r²SCAN": -17.4, "PBEsol": -18.2, "LDA": -19.4, "methods_agree_on_the_sign": "yes"}}, "r²SCAN+rVV10_structure_at_the_top_by_the_layered_hexagonal_structure": {"cell_A": [[10.101, 0.0, 0.0], [0.0, 11.664, 0.0], [0.0, 0.0, 8.708]], "fractional_positions": {"Al": "0.9961 0.0044 0.9636; 0.1557 0.2534 0.9682; 0.9970 0.1644 0.2151; 0.1629 0.4150 0.2109; 0.9955 0.0026 0.4652; 0.1568 0.2513 0.4606; 0.9957 0.1670 0.7139; 0.1548 0.4153 0.7174; 0.9966 0.4995 0.9618; 0.9982 0.6673 0.2193; 0.1580 0.9208 0.2192; 0.9980 0.5007 0.4668; 0.1585 0.7522 0.4611; 0.9953 0.6657 0.7097; 0.1574 0.9174 0.7093; 0.3270 0.1717 0.2142; 0.5004 0.4143 0.2133; 0.5045 0.2485 0.4594; 0.3307 0.4965 0.9622; 0.5071 0.7459 0.9575; 0.5031 0.9183 0.2166; 0.5059 0.7526 0.4714; 0.5072 0.9162 0.7126; 0.8364 0.2508 0.9578; 0.6731 0.1628 0.2242; 0.6724 0.9975 0.4619; 0.8349 0.2477 0.4714; 0.6724 0.1624 0.7066; 0.8369 0.4174 0.7111; 0.6730 0.5044 0.9631; 0.8354 0.7490 0.9589; 0.8408 0.9162 0.2195; 0.6711 0.4992 0.4658; 0.8380 0.7524 0.4695; 0.6761 0.6694 0.7092; 0.8373 0.9169 0.7094", "Sc": "0.1555 0.7516 0.9702; 0.3298 0.9977 0.9687; 0.5068 0.2499 0.9763; 0.3334 0.9988 0.4655; 0.3268 0.1721 0.7173; 0.5090 0.4165 0.7198; 0.3348 0.6668 0.2176; 0.3287 0.4915 0.4680; 0.3311 0.6709 0.7161; 0.6752 0.9960 0.9699; 0.8362 0.4120 0.2199; 0.6712 0.6705 0.2214", "N": "0.9980 0.0041 0.2331; 0.1581 0.2505 0.2277; 0.9991 0.1648 0.4827; 0.1495 0.4100 0.4823; 0.9975 0.0034 0.7286; 0.1479 0.2559 0.7349; 0.9950 0.1677 0.9793; 0.1606 0.4184 0.9796; 0.0103 0.5065 0.2332; 0.1553 0.7570 0.2328; 0.9990 0.6643 0.4806; 0.1516 0.9141 0.4771; 0.9974 0.5027 0.7287; 0.1501 0.7563 0.7261; 0.9846 0.6579 0.9821; 0.1513 0.9245 0.9856; 0.3327 0.0020 0.2279; 0.5021 0.2465 0.2327; 0.3291 0.1813 0.4732; 0.5138 0.4107 0.4774; 0.3313 0.9885 0.7257; 0.5139 0.2408 0.7292; 0.3192 0.1761 0.9861; 0.5045 0.4284 0.9823; 0.3315 0.4844 0.2256; 0.5017 0.7614 0.2388; 0.3312 0.6761 0.4778; 0.5137 0.9144 0.4821; 0.3205 0.4912 0.7328; 0.5156 0.7536 0.7243; 0.3430 0.6623 0.9761; 0.5024 0.9040 0.9816; 0.6707 0.9971 0.2347; 0.8358 0.2383 0.2403; 0.6683 0.1630 0.4751; 0.8346 0.4159 0.4844; 0.6729 0.9994 0.7242; 0.8320 0.2498 0.7220; 0.6838 0.1694 0.9890; 0.8351 0.4139 0.9734; 0.6585 0.4950 0.2321; 0.8466 0.7571 0.2388; 0.6716 0.6656 0.4835; 0.8358 0.9175 0.4801; 0.6832 0.5085 0.7307; 0.8367 0.7533 0.7231; 0.6721 0.6686 0.9744; 0.8486 0.9080 0.9821"}}, "run_times": ["one route's r²SCAN+rVV10 relaxations and elastic bands in our DFT code, with starts and steps from PET-MAD (96 atoms): 706 s on 4 vCPUs (AMD EPYC).", "a search for paths with PET-MAD, and its r²SCAN+rVV10 saddles in our DFT code, 2 runs (96 atoms): 1,608 to 3,743 s each on 16 vCPUs (AMD EPYC).", "r²SCAN+rVV10 single points in our DFT code, with a search for lower electronic states and Bader charges (96 atoms): 379 s on 16 vCPUs (AMD EPYC).", "the phases, bands and saddle relaxed again in r²SCAN, in our DFT code, with steps from PET-MAD (96 atoms): 565 s on 8 vCPUs (AMD EPYC).", "r²SCAN single points in our DFT code, with a search for lower electronic states (96 atoms): 145 s on 16 vCPUs (AMD EPYC).", "the phases, bands and saddle relaxed again in PBEsol, in our DFT code, with steps from PET-MAD (96 atoms): 280 s on 8 vCPUs (AMD EPYC).", "PBEsol single points in our DFT code, with a search for lower electronic states (96 atoms): 39 s on 16 vCPUs (AMD EPYC).", "the phases, bands and saddle relaxed again in LDA, in our DFT code, with steps from PET-MAD (96 atoms): 333 s on 8 vCPUs (AMD EPYC).", "LDA single points in our DFT code, with a search for lower electronic states (96 atoms): 38 s on 16 vCPUs (AMD EPYC).", "HSE06 single points in our DFT code, with a search for lower electronic states (96 atoms): 42 s on one H200.", "r²SCAN+rVV10 single points in our DFT code, with a search for lower electronic states and Berry phases (96 atoms): 364 s on 8 vCPUs (AMD EPYC).", "r²SCAN single points in our DFT code, with a search for lower electronic states and Berry phases (96 atoms): 252 s on 16 vCPUs (AMD EPYC).", "PBEsol single points in our DFT code, with a search for lower electronic states and Berry phases (96 atoms): 56 s on 16 vCPUs (AMD EPYC).", "LDA single points in our DFT code, with a search for lower electronic states and Berry phases (96 atoms): 65 s on 16 vCPUs (AMD EPYC)."]}